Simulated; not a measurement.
{"formula": "Sr3V2O8", "space_group": "R-3m", "property": "Seebeck coefficient against doping and temperature", "of": {"carriers": "holes"}, "method": {"name": "Boltzmann equation at a constant relaxation time, on r²SCAN's bands with spin–orbit coupling", "program": "The DFT code and BoltzTraP2 26.3.1", "known_error": "In our only tests with gaps over 1 eV in r²SCAN, on three oxides and TiCoSb, whose gaps reach 2.2 eV, it fell short of all 14 measured coefficients, typically by a third."}, "notes": ["BoltzTraP2 interpolated the bands from 256 k-points that symmetry leaves distinct, and misses further points near the edges by about 2 meV.", "Each mass is that of one parabolic band with as many holes and the same conductivity or Seebeck coefficient.", "The values without an axis are for grains of all orientations side by side.", "While one sign of carrier conducts, the coefficient depends on how the relaxation time changes with energy, and not on its length. The second set of values has scattering in proportion to the density of states, which in doped crystals missed measurements by more, nearly always falling short, and sometimes had the wrong sign.", "Doping only moves the Fermi level in the static crystal's bands, which is crude at 10²¹ per cm³. Phonon drag and polarons are left out, and whether the crystal can be so doped or so heated isn't calculated.", "The remaining notes are on the crystal's structure and ground state.", "In our tests on thirteen oxides of pentavalent V, the gap in r²SCAN was from 13% narrower than the measured one to 30% wider, and more often wider."], "caution": "Some of these results are doubtful; see the notes after them.", "values": {"net_doping_per_cm3": [1e+18, 1e+19, 1e+20, 1e+21], "seebeck_coefficient_microvolt_per_K": {"300 K": [770, 571, 374, 182], "600 K": [827, 628, 430, 231], "900 K": [854, 656, 457, 258]}, "seebeck_coefficient_with_scattering_by_density_of_states_microvolt_per_K": {"300 K": [708, 510, 317, 149], "600 K": [797, 599, 401, 207], "900 K": [832, 633, 435, 237]}, "seebeck_coefficient_by_axis_microvolt_per_K": {"a": {"300 K": [772, 574, 376, 181], "600 K": [826, 628, 429, 230], "900 K": [854, 656, 458, 259]}, "c": {"300 K": [764, 565, 369, 182], "600 K": [828, 630, 432, 234], "900 K": [853, 654, 456, 256]}}, "conductivity_over_relaxation_time_1e18_per_ohm_m_s": {"300 K": [0.0093, 0.093, 0.93, 9.0], "600 K": [0.0077, 0.077, 0.77, 7.4], "900 K": [0.0061, 0.061, 0.6, 5.8]}, "conductivity_over_relaxation_time_by_axis_1e18_per_ohm_m_s": {"a": {"300 K": [0.0093, 0.093, 0.93, 9.2], "600 K": [0.0077, 0.077, 0.77, 7.4], "900 K": [0.0061, 0.061, 0.6, 5.8]}, "c": {"300 K": [0.0093, 0.093, 0.92, 8.7], "600 K": [0.0076, 0.076, 0.76, 7.4], "900 K": [0.006, 0.06, 0.6, 5.8]}}, "fermi_level_below_the_valence_band_top_eV": {"300 K": [-0.16, -0.1, -0.04, 0.03], "600 K": [-0.38, -0.26, -0.14, -0.02], "900 K": [-0.63, -0.45, -0.27, -0.08]}, "conductivity_mass_in_electron_masses": {"300 K": [3.0, 3.0, 3.0, 3.1], "600 K": [3.7, 3.7, 3.7, 3.8], "900 K": [4.7, 4.7, 4.7, 4.9]}, "seebeck_mass_in_electron_masses": {"300 K": [8.5, 8.5, 8.5, 8.2], "600 K": [6.6, 6.6, 6.6, 6.3], "900 K": [5.4, 5.4, 5.4, 5.2]}, "highest_power_factor_over_relaxation_time_1e10_W_per_m_K2_s": {"300 K": 30, "600 K": 40, "900 K": 39}, "doping_at_that_power_factor_per_cm3": {"300 K": 1e+21, "600 K": 1e+21, "900 K": 1e+21}, "seebeck_coefficient_at_that_power_factor_microvolt_per_K": {"300 K": 182, "600 K": 231, "900 K": 258}, "gap_of_these_bands_eV": 4.09}, "structure": {"cell": {"a": 5.609, "c": 20.119}, "sites": [["Sr", "3a", 0, 0, 0], ["Sr", "6c", 0, 0, 0.202], ["V", "6c", 0, 0, 0.4061], ["O", "6c", 0, 0, 0.3219], ["O", "18h", 0.1659, 0.8341, 0.5652]], "relaxed_in": "r²SCAN", "starting_structure": "a calculated one from the Open Quantum Materials Database"}, "ground_state": {"method": "r²SCAN", "program": "dft", "energy_above_hull_meV_per_atom": 0, "magnetic_order": "none"}, "notes_on_the_results": {"notes": ["The bands have a gap of 4.09 eV, against a gap of 4.10 eV without spin–orbit coupling.", "Within 0.3 eV of their top, the valence bands have maxima at the zone-boundary point k = (0, 0, 1.5) (one valley, shared by 2 bands), at the zone-boundary point k = (0, 0, 1.5) (one valley, 0.03 eV lower), at the zone-boundary point k = (0, 0.5, 1) (2 valleys, 0.27 eV lower), at the zone-boundary point k = (0, 0.5, 1) (one valley, 0.27 eV lower) and further off at other points. Here k is in the reciprocal axes of the conventional cell. Valleys with a barrier of under 15 meV between them count as one.", "The highest power factor is sought among the dopings of 10¹⁷ to 10²¹ per cm³ that give the coefficient the carriers' own sign, and leave the Fermi level within 0.5 eV of the gap. At 300, 600 and 900 K it is still rising at one of those limits.", "The remaining notes are on the crystal's structure and ground state.", "The crystal's relaxation began in space group C2 with 13 atoms in the primitive cell, and ended within 0.03 Å of the higher symmetry of space group R-3m."]}, "run_times": {"this_property": ["r²SCAN+SOC single point with band energies, 2 runs (13 atoms, 48 k-points): 23 s (bands at 69 k-points) and 70 s (bands at 227 k-points) on 16 vCPUs (AMD EPYC).", "BoltzTraP2, band interpolation and Boltzmann transport (13 atoms, 12 bands, 256 irreducible k-points): 5 s on 4 vCPUs (AMD EPYC).", "BoltzTraP2, band interpolation and search for valleys (13 atoms, 12 bands, 256 irreducible k-points): 3 s on 4 vCPUs (AMD EPYC).", "Together these used 25 vCPU-minutes."]}}